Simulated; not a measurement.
{"formula": "Cs2ZnPb", "space_group": "Cmcm", "property": "refractive index and optical absorption", "method": {"name": "r²SCAN by independent particles, moved to HSE06's gap, without excitons, local fields, phonons or spin–orbit coupling", "program": "dft", "known_error": "In our tests on 54 crystals with direct gaps over 1.2 eV, it missed the refractive index measured below the gap by 3% on average, while Abbe numbers were about a quarter too high, and absorption near the edge was often only half the measured."}, "notes": ["If p, d or f levels of Pb form a band edge, spin–orbit coupling mixes them, which can brighten a weak or forbidden transition, though not one that parity forbids, and can shrink the spread between polarisations."], "caution": "Some of these results are doubtful; see the notes after them.", "structure": {"cell": {"a": 12.179, "b": 8.303, "c": 7.173}, "sites": [["Cs", "8g", 0.1646, 0.3354, 0.25], ["Zn", "4a", 0, 0, 0], ["Pb", "4c", 0, 0.7651, 0.25]], "relaxed_in": "r²SCAN", "starting_structure": "a calculated one from the Open Quantum Materials Database"}, "values": {"refractive_index_at_long_wavelengths": 3.29, "electronic_permittivity": 10.8, "refractive_index_at_589_nm": 3.68, "refractive_index_at_589_nm_by_polarisation": {"along a": 2.69, "along b": 4.44, "along c": 3.77}, "birefringence_at_long_wavelengths": 0.799, "birefringence_at_589_nm": 1.747, "abbe_number": null, "onset_of_direct_absorption_at_1_per_μm_eV": 0.97, "onset_above_band_gap_eV": 0.27, "onset_of_direct_absorption_at_10_per_μm_eV": 1.42, "direct_absorption_at_589_nm_per_μm": 52, "efficiency_of_an_ideal_solar_cell_0.5_μm_thick_by_direct_absorption_percent": 18.7}, "ground_state": {"method": "r²SCAN", "program": "dft", "energy_above_hull_meV_per_atom": 0, "magnetic_order": "none"}, "notes_on_the_results": {"notes": ["The least direct gap is 0.69 eV, as in HSE06. That is also its band gap.", "The transition across r²SCAN's least direct gap, at Γ, is forbidden or nearly so: its Kane energy 2|p|²/m is under 0.01 eV. The first transition at that point whose mean Kane energy is 1 eV or more lies 0.77 eV higher.", "Some polarisation reaches 1 per μm at 0.87 eV, and at 1.21 eV all of them do, a spread of 0.33 eV. By axis, it is first reached at 0.87 eV along a, 1.21 eV along b and 1.19 eV along c.", "Up to 8 eV, the mean ε₂, smoothed by 0.1 eV, has peaks of 18 at 2.2 eV and 6.0 at 4.1 eV.", "Light of 589 nm lies above the direct gap, so the index there is the real part of a complex one, which we haven't tested and which can change fast with the wavelength. The mean index doesn't rise from 656 nm to 486, where it is 3.98 and 1.90, so it has no Abbe number.", "Sunlight (AM1.5G) offers 60.9 mA/cm² above the band gap of 0.69 eV, of which a film 500 nm thick on a mirror, with no reflection at its front, absorbs 49.4. With only the radiative loss of a perfect absorber with that gap, a film's efficiency would be 18.7%.", "Spin–orbit coupling, which is left out, widens the least direct gap by 0.10 eV, and may move the onsets by as much.", "The onsets share the error of HSE06's gap. In our tests on 27 semiconductors to which it gave under 1 eV, HSE06 missed the measured gap by 0.2 eV on average.", "The remaining notes are on the crystal's structure and ground state.", "Spin–orbit coupling narrows the gap in r²SCAN little, if at all. In our tests on such compounds of Pb, Bi or Po, that gap was typically 20 to 30% narrower than HSE06's, which may itself be too wide."]}, "run_times": {"this_property": ["HSE06 single point with band energies (8 atoms, 60 k-points, bands at 6 k-points): 38 s on 16 vCPUs (Intel Xeon).", "r²SCAN single point with independent-particle optics (8 atoms, 105 k-points, 104 bands, k·p interpolation between the k-points): 72 s on 4 vCPUs (Intel Xeon).", "r²SCAN single point with independent-particle optics (8 atoms, 105 k-points, 1 k-point for the optics, 16 empty bands): 27 s on 4 vCPUs (Intel Xeon).", "Together these used 17 vCPU-minutes."]}}